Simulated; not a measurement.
{"formula": "C16H14O7", "space_group": "P-1", "property": "relaxed structure and formation energy", "method": {"name": "r²SCAN+rVV10", "program": "dft", "known_error": "On molecular and organic crystals with hydrogen in our tests, none with a Hubbard U, it put 14 formation energies 0.1 eV per atom below their measured enthalpies, and made volumes 5% too small, on average. Its competing phases and elements may have used any of our builds. Put on one zero, their energies agreed within 0.13 meV per atom in nine of ten, but about one magnetic run in fifty ended in another state."}, "notes": ["The hull is built from a list of measured and predicted phases of these elements, in the same method. Most of those were relaxed by a learned potential and then loosely by DFT, which in a few left the potential's cell as it was.", "The formation energy leaves out zero-point energy, which matters with so much hydrogen.", "The cohesive energy is relative to free atoms, and not to free molecules.", "An organic compound can lie far above the hull and still keep, since its bonds change only over high barriers.", "The groups are judged by their atoms' distances, and leave out bonds to metals.", "A label such as C1 counts that element's sites, in the structure's order.", "The formation energy is relative to graphite, H₂ molecules and O₂ molecules.", "Our list of phases has no other structure of this formula, so none was compared."], "caution": "Some of these results are doubtful; see the notes after them.", "structure": {"cell": {"a": 6.548, "b": 9.265, "c": 12.144, "alpha": 78.4, "beta": 78.66, "gamma": 89.45}, "sites": [["C", "2i", 0.0177, 0.3244, 0.091], ["C", "2i", 0.0313, 0.9286, 0.8171], ["C", "2i", 0.0267, 0.0764, 0.8283], ["C", "2i", 0.0914, 0.8935, 0.7089], ["C", "2i", 0.083, 0.1874, 0.733], ["C", "2i", 0.1456, 0.006, 0.6135], ["C", "2i", 0.1444, 0.1543, 0.6234], ["C", "2i", 0.2172, 0.2696, 0.524], ["C", "2i", 0.23, 0.4176, 0.5218], ["C", "2i", 0.3106, 0.5154, 0.4178], ["C", "2i", 0.3195, 0.6755, 0.4224], ["C", "2i", 0.3683, 0.3081, 0.3215], ["C", "2i", 0.3789, 0.4634, 0.319], ["C", "2i", 0.4035, 0.9166, 0.3136], ["C", "2i", 0.443, 0.7027, 0.0321], ["C", "2i", 0.4845, 0.5533, 0.206], ["H", "2i", -0.0174, 0.1013, 0.913], ["H", "2i", 0.0698, 0.3833, 0.0031], ["H", "2i", 0.1245, 0.3495, 0.1437], ["H", "2i", 0.0826, 0.3001, 0.7448], ["H", "2i", 0.0985, 0.7807, 0.6976], ["H", "2i", 0.1402, 0.6461, 0.8741], ["H", "2i", 0.1815, 0.4611, 0.5986], ["H", "2i", 0.1925, 0.9769, 0.5306], ["H", "2i", 0.2473, 0.9573, 0.3149], ["H", "2i", 0.3144, 0.7585, 0.9991], ["H", "2i", 0.4638, 0.9431, 0.3845], ["H", "2i", 0.506, 0.9625, 0.2326], ["H", "2i", 0.4791, 0.3647, 0.0263], ["H", "2i", 0.4448, 0.2187, 0.9557], ["O", "2i", 0.0245, 0.1717, 0.0847], ["O", "2i", 0.2598, 0.7211, 0.5098], ["O", "2i", 0.282, 0.2189, 0.4263], ["O", "2i", 0.3277, 0.4344, 0.8234], ["O", "2i", 0.3502, 0.6106, 0.1412], ["O", "2i", 0.3989, 0.7589, 0.321], ["O", "2i", 0.4245, 0.2479, 0.2411]], "relaxed_in": "r²SCAN+rVV10", "before_relaxation": {"source": "a measured one from the Crystallography Open Database", "space_group": "P-1", "cell": {"a": 6.934, "b": 9.446, "c": 12.555, "alpha": 77.76, "beta": 76.1, "gamma": 88.98}, "sites": [["C", "2i", 0.0106, 0.3191, 0.0971], ["C", "2i", 0.0478, 0.933, 0.8117], ["C", "2i", 0.049, 0.0766, 0.8244], ["C", "2i", 0.102, 0.901, 0.7063], ["C", "2i", 0.1031, 0.1893, 0.7306], ["C", "2i", 0.1559, 0.0156, 0.612], ["C", "2i", 0.1578, 0.1604, 0.6218], ["C", "2i", 0.2262, 0.2783, 0.5237], ["C", "2i", 0.2343, 0.4217, 0.5185], ["C", "2i", 0.3095, 0.5215, 0.4144], ["C", "2i", 0.3144, 0.6816, 0.417], ["C", "2i", 0.3669, 0.3167, 0.3212], ["C", "2i", 0.3764, 0.4718, 0.3177], ["C", "2i", 0.3921, 0.9205, 0.3054], ["C", "2i", 0.4304, 0.7042, 0.0338], ["C", "2i", 0.4759, 0.5603, 0.2026], ["H", "2i", 0.0136, 0.0967, 0.8959], ["H", "2i", 0.0527, 0.3788, 0.023], ["H", "2i", 0.1014, 0.3338, 0.141], ["H", "2i", 0.1032, 0.2845, 0.7396], ["H", "2i", 0.1028, 0.8054, 0.6981], ["H", "2i", 0.1203, 0.6553, 0.8679], ["H", "2i", 0.1901, 0.4565, 0.5839], ["H", "2i", 0.1913, 0.9946, 0.5409], ["H", "2i", 0.2586, 0.9538, 0.3202], ["H", "2i", 0.3248, 0.7422, 0.9999], ["H", "2i", 0.4589, 0.9452, 0.358], ["H", "2i", 0.4619, 0.9659, 0.2304], ["H", "2i", 0.4863, 0.3524, 0.013], ["H", "2i", 0.492, 0.2173, 0.9583], ["O", "2i", 0.0076, 0.1693, 0.0898], ["O", "2i", 0.2569, 0.7243, 0.5019], ["O", "2i", 0.2884, 0.2269, 0.4259], ["O", "2i", 0.345, 0.4234, 0.831], ["O", "2i", 0.3452, 0.6113, 0.1459], ["O", "2i", 0.3874, 0.7631, 0.3169], ["O", "2i", 0.4215, 0.2592, 0.2431]]}}, "values": {"formation_energy_eV_per_atom": -0.346, "energy_above_hull_meV_per_atom": 260, "cohesive_energy_eV_per_atom": 5.1, "band_gap_eV": 1.95, "gap_is_direct": false, "least_direct_gap_eV": 1.98, "density_g_per_cm3": 1.49, "volume_Å3_per_atom": 9.56, "magnetic_order": "none", "covalent_groups_of_non_metals_per_formula_unit": {"C16H14O7": 1}, "dimensions_of_bonding": 0, "is_polar": false, "nearest_neighbours_Å": {"C–H": 1.08, "C–O": 1.21, "C–C": 1.37}, "neighbours": {"C1, C14 and C15": "3 H at 1.08 to 1.09 Å and 1 O at 1.43 to 1.45 Å", "C2 and C8": "1 O at 1.35 Å and 2 C at 1.37 to 1.45 Å", "C3, C4, C5, C6 and C9": "1 H at 1.08 Å and 2 C at 1.37 to 1.41 Å (C–C–C 119 to 121°)", "C7, C10 and C13": "3 C at 1.37 to 1.50 Å", "C11 and C16": "2 O at 1.21 to 1.33 Å (125° apart) and 1 C at 1.49 to 1.50 Å", "C12": "2 O at 1.21 and 1.39 Å and 1 C at 1.44 Å", "H1, H2, H3, H4, H5, H6, H7, H8, H9, H10, H11, H12, H13 and H14": "1 C at 1.08 to 1.09 Å", "O1, O3, O5 and O6": "2 C at 1.33 to 1.45 Å (115 to 124° apart)", "O2, O4 and O7": "1 C at 1.21 Å"}, "lowest_mixture_of_other_formulas": [{"formula": "H2O", "space_group": "R-3", "share_of_atoms": 0.568, "formation_energy_eV_per_atom": -1.067, "structure_is_from": "the Materials Project"}, {"formula": "C", "share_of_atoms": 0.432}], "energy_above_that_mixture_meV_per_atom": 260}, "measured": ["Measured at 298 K: a = 6.934 Å, b = 9.446 Å, c = 12.555 Å, α = 77.76°, β = 76.10° and γ = 88.98° (Xu et al., Organic Chemistry Frontiers, 2018; COD 1553934). The relaxed volume is 9.3% smaller. In the measured cell, the relaxed fractional coordinates put every atom but H within 0.19 Å of its measured place, and every H within 0.34 Å. A measured place of H is often rough, above all where it was found with X-rays, which hardly see H and put it too near the atom that it is bonded to."], "notes_on_the_results": {"notes": ["DFT reaches this structure both by itself and after a learned potential has taken the relaxation's first steps. No distortion of lower symmetry was looked for, except any that an order of spins or orbitals brings, so the crystal may be unstable against one.", "Its volume ends 9% smaller than in the measured structure from which it began. The calculation leaves out thermal and zero-point expansion.", "The strongest bonds, judged by their lengths, form separate C₁₆H₁₄O₇ groups, and the shortest contact between those is H–H at 2.32 Å. Between atoms other than H it is C–O at 3.01 Å.", "No moments survive from a start with parallel spins.", "The band gap is indirect, from a point near k = (0.19, 0.19, 0.33) to the zone-boundary point k = (0.5, −0.5, 0). The least direct gap lies at a point near k = (0.39, 0.26, 0.68). Here k is in the reciprocal axes of the conventional cell.", "In our tests on crystals of molecules, so narrow a gap in r²SCAN+rVV10 was typically 25 to 40% narrower than HSE06's, which may itself be too narrow."]}, "run_times": {"relaxation_and_ground_state": ["The learned potential PET-MAD, first guess at the structure, which DFT may not use (74 atoms): 64 s on 4 vCPUs (AMD EPYC).", "r²SCAN+rVV10 single point, 2 runs (74 atoms, 18 k-points, spin-polarised): 20 to 28 s each on 16 vCPUs.", "r²SCAN+rVV10 relaxation, 5 runs (74 atoms): from 9 s (12 k-points, 2 steps) to 52 s (18 k-points, 17 steps) on 16 vCPUs (AMD EPYC), summing to 2.1 min.", "r²SCAN+rVV10 single point with band energies, 3 runs (74 atoms, 16 k-points): from 16 s (bands at 15 k-points) to 40 s (bands at 87 k-points) on 16 vCPUs (AMD EPYC), summing to 84 s.", "Together these used 73 vCPU-minutes."]}}